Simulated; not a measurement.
{"formula": "C8H16N6O6S2", "space_group": "P-1", "property": "electric field gradients and quadrupole couplings", "method": {"name": "r²SCAN+rVV10", "program": "dft", "known_error": "In our tests on 74 crystals, 83 quadrupole couplings of various elements lay typically 10% from the measured ones, and within 25% four times in five, though small ones can be far off."}, "notes": ["The gradients are for atoms at rest. Vzz is the tensor's principal value of largest size. A coupling is the size of eQVzz/h, for the isotope's tabulated quadrupole moment Q (Stone, IAEA, INDC(NDS)-0833, 2021). A site's number counts its element's sites in the structure's order.", "Our tests had no ²H, and no ¹⁴N in a molecule. Where water or a CH₃, NH₃ or NH₄ group turns, a measured coupling is an average, and can be far smaller.", "The remaining notes are on the crystal's structure and ground state.", "In a crystal of molecules, the gap in r²SCAN+rVV10 was typically 35 to 45% narrower than by G₀W₀ in our tests."], "caution": "Some of these results are doubtful; see the notes after them.", "structure": {"cell": {"a": 6.752, "b": 6.916, "c": 7.837, "alpha": 84.89, "beta": 71.75, "gamma": 85.64}, "sites": [["C", "2i", 0.0655, 0.1056, 0.1111], ["C", "2i", 0.1306, 0.851, 0.9096], ["C", "2i", 0.1969, 0.9573, 0.0216], ["C", "2i", 0.408, 0.3098, 0.6667], ["H", "2i", 0.0999, 0.3909, 0.7817], ["H", "2i", 0.152, 0.2708, 0.5895], ["H", "2i", 0.2313, 0.734, 0.8407], ["H", "2i", 0.3, 0.7676, 0.4975], ["H", "2i", 0.3493, 0.9258, 0.0382], ["H", "2i", 0.3673, 0.4147, 0.9115], ["H", "2i", 0.3752, 0.603, 0.2251], ["H", "2i", 0.4906, 0.2033, 0.4207], ["O", "2i", 0.0052, 0.7475, 0.5784], ["O", "2i", 0.1667, 0.4472, 0.1474], ["O", "2i", 0.3558, 0.1695, 0.2492], ["N", "2i", 0.2046, 0.3114, 0.6883], ["N", "2i", 0.4557, 0.7579, 0.4804], ["N", "2i", 0.473, 0.3734, 0.795], ["S", "2i", 0.1527, 0.2525, 0.2442]], "relaxed_in": "r²SCAN+rVV10", "starting_structure": "a measured one from the Crystallography Open Database"}, "values": {"sites": {"C1": {"Vzz_1e21_V_per_m2": -2.19, "asymmetry": 0.6}, "C2": {"Vzz_1e21_V_per_m2": 2.88, "asymmetry": 0.09}, "C3": {"Vzz_1e21_V_per_m2": 3.17, "asymmetry": 0.22}, "C4": {"Vzz_1e21_V_per_m2": 2.75, "asymmetry": 0.08}, "H1": {"Vzz_1e21_V_per_m2": 3.4, "asymmetry": 0.18, "isotope": "2H", "quadrupole_coupling_size_MHz": 0.235, "highest_NQR_line_MHz": 0.187}, "H2": {"Vzz_1e21_V_per_m2": 3.3, "asymmetry": 0.19, "isotope": "2H", "quadrupole_coupling_size_MHz": 0.228, "highest_NQR_line_MHz": 0.182}, "H3": {"Vzz_1e21_V_per_m2": 2.87, "asymmetry": 0.05, "isotope": "2H", "quadrupole_coupling_size_MHz": 0.198, "highest_NQR_line_MHz": 0.151}, "H4": {"Vzz_1e21_V_per_m2": 3.27, "asymmetry": 0.21, "isotope": "2H", "quadrupole_coupling_size_MHz": 0.226, "highest_NQR_line_MHz": 0.181}, "H5": {"Vzz_1e21_V_per_m2": 2.86, "asymmetry": 0.04, "isotope": "2H", "quadrupole_coupling_size_MHz": 0.197, "highest_NQR_line_MHz": 0.15}, "H6": {"Vzz_1e21_V_per_m2": 3.22, "asymmetry": 0.2, "isotope": "2H", "quadrupole_coupling_size_MHz": 0.223, "highest_NQR_line_MHz": 0.178}, "H7": {"Vzz_1e21_V_per_m2": 3.5, "asymmetry": 0.18, "isotope": "2H", "quadrupole_coupling_size_MHz": 0.242, "highest_NQR_line_MHz": 0.192}, "H8": {"Vzz_1e21_V_per_m2": 3.2, "asymmetry": 0.22, "isotope": "2H", "quadrupole_coupling_size_MHz": 0.221, "highest_NQR_line_MHz": 0.178}, "O1": {"Vzz_1e21_V_per_m2": 12.3, "asymmetry": 0.23, "isotope": "17O", "quadrupole_coupling_size_MHz": 7.64, "highest_NQR_line_MHz": 2.27}, "O2": {"Vzz_1e21_V_per_m2": 12.3, "asymmetry": 0.12, "isotope": "17O", "quadrupole_coupling_size_MHz": 7.58, "highest_NQR_line_MHz": 2.27}, "O3": {"Vzz_1e21_V_per_m2": 12.1, "asymmetry": 0.19, "isotope": "17O", "quadrupole_coupling_size_MHz": 7.5, "highest_NQR_line_MHz": 2.23}, "N1": {"Vzz_1e21_V_per_m2": -8.16, "asymmetry": 0.36, "Vzz_axis": "at 84° to the line to its nearest atom, an H", "isotope": "14N", "quadrupole_coupling_size_MHz": 4.03, "highest_NQR_line_MHz": 3.39}, "N2": {"Vzz_1e21_V_per_m2": -7.94, "asymmetry": 0.39, "Vzz_axis": "at 89° to the line to its nearest atom, an H", "isotope": "14N", "quadrupole_coupling_size_MHz": 3.92, "highest_NQR_line_MHz": 3.33}, "N3": {"Vzz_1e21_V_per_m2": -8.56, "asymmetry": 0.32, "Vzz_axis": "at 88° to the line to its nearest atom, an H", "isotope": "14N", "quadrupole_coupling_size_MHz": 4.23, "highest_NQR_line_MHz": 3.5}, "S": {"Vzz_1e21_V_per_m2": -1.13, "asymmetry": 0.91, "isotope": "33S", "quadrupole_coupling_size_MHz": 1.89, "highest_NQR_line_MHz": 1.07}}}, "ground_state": {"method": "r²SCAN+rVV10", "program": "dft", "energy_above_hull_meV_per_atom": 109, "magnetic_order": "none"}, "notes_on_the_results": {"notes": ["By Löwdin's projections, N1's p orbital along the axis of Vzz holds 1.68 electrons, and the two across it 1.29 each on average; N2's p orbital along the axis of Vzz holds 1.67 electrons, and the two across it 1.29 each on average; N3's p orbital along the axis of Vzz holds 1.70 electrons, and the two across it 1.29 each on average. These counts move charge from anions to cations, so they compare only between sites with like neighbours, and to about 0.03 electron. In our tests such counts followed large changes of a gradient, but not always those of about 10%.", "Where the asymmetry is near 1, Vzz's sign and axis say little."]}, "run_times": {"this_property": ["r²SCAN+rVV10 single point with electric field gradients (38 atoms, 120 k-points): 15 s on 16 vCPUs (AMD EPYC).", "r²SCAN+rVV10 single point (38 atoms, 120 k-points): 23 s on 16 vCPUs (AMD EPYC).", "Together these used 10 vCPU-minutes."]}}